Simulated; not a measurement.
{"formula": "Ti6CoZn", "space_group": "I4/mmm", "property": "altermagnetism and spin splitting", "method": {"name": "r²SCAN", "program": "dft", "known_error": "Its classing of a given order agreed with a second analysis for all 137 antiferromagnets in our tests, so it is as sure as the calculated order and structure."}, "notes": ["In the calculated order, spins are opposed in all of the Co–Co pairs at 4.15 Å and in none at 5.87 Å. The real crystal's pattern can be another.", "The remaining notes are on the crystal's structure and ground state.", "r²SCAN puts the magnetic metals Cr, Fe and Co too low in energy beside many of their compounds, so one that has been made can seem unstable, most of all where that element is among its competing phases.", "r²SCAN can give a metal moments that are too large, or that the real one lacks, and can choose the wrong order."], "caution": "The crystal's structure or ground state is in some doubt; see the notes after the results.", "values": {"is_altermagnet": false, "largest_spin_moment_within_a_sphere_μB": 1.55}, "structure": {"cell": {"a": 4.152, "c": 14.672}, "sites": [["Ti", "4e", 0, 0, 0.25], ["Ti", "8g", 0, 0.5, 0.115], ["Co", "2a", 0, 0, 0], ["Zn", "2b", 0, 0, 0.5]], "relaxed_in": "r²SCAN", "starting_structure": "a calculated one from the Alexandria database"}, "ground_state": {"method": "r²SCAN", "program": "dft", "energy_above_hull_meV_per_atom": 60, "magnetic_order": "antiferromagnetic", "kind_of_order_is_decided_in_this_method": false}, "notes_on_the_results": {"notes": ["It isn't an altermagnet, since a translation takes one spin's atoms to the other's, which makes the two spins' bands the same at every k-point. None of the orders that were searched is one.", "The remaining notes are on the crystal's structure and ground state.", "The magnetic order is undecided, since the lowest states are too close to rank with confidence."]}}